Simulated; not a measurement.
{"formula": "Ag8Sb", "space_group": "I4/mmm", "property": "relaxed structure and formation energy", "method": {"name": "r²SCAN", "program": "dft", "known_error": "On alloys and other crystals with few anions or none in our tests, it missed measured formation enthalpies by 0.05 eV per atom and volumes by 1.5% on average. Its competing phases and elements may have used any of our builds. Put on one zero, their energies agreed within 0.13 meV per atom in nine of ten, but about one magnetic run in fifty ended in another state."}, "notes": ["A learned potential took the relaxation's first steps, and DFT finished it. No distortion of lower symmetry was looked for, except any that an order of spins or orbitals brings, so the crystal may be unstable against one.", "The values with spin–orbit coupling rest on a further run, with no atom moved. All the others leave it out.", "The hull is built from a list of measured and predicted phases of these elements, in the same method. Most of those were relaxed by a learned potential and then loosely by DFT, which in a few left the potential's cell as it was.", "In our tests the cohesive energies of 22 transition metals missed by 0.4 eV per atom on average, and a compound carries its elements' errors in proportion.", "The states at the Fermi level are averaged over about 0.1 eV.", "A label such as Ag1 counts that element's sites, in the structure's order.", "The formation energy is relative to fcc Ag and rhombohedral Sb.", "Our list of phases has no other structure of this formula, so none was compared."], "structure": {"cell": {"a": 8.8, "c": 4.222}, "sites": [["Ag", "8h", 0.3294, 0.3294, 0], ["Ag", "8i", 0.3379, 0, 0], ["Sb", "2a", 0, 0, 0]], "relaxed_in": "r²SCAN", "before_relaxation": {"source": "a calculated one from the Alexandria database", "space_group": "I4/mmm", "cell": {"a": 8.914, "c": 4.247}, "sites": [["Ag", "8h", 0.3299, 0.3299, 0], ["Ag", "8i", 0.3374, 0, 0], ["Sb", "2a", 0, 0, 0]]}}, "values": {"formation_energy_eV_per_atom": 0.03, "energy_above_hull_meV_per_atom": 30, "cohesive_energy_eV_per_atom": 2.8, "band_gap_eV": 0.0, "states_at_fermi_level_per_eV_per_atom": 0.27, "unenhanced_sommerfeld_coefficient_mJ_per_K2_per_mol_of_atoms": 0.63, "density_g_per_cm3": 10.0, "volume_Å3_per_atom": 18.16, "magnetic_order": "none", "formation_energy_with_spin_orbit_eV_per_atom": 0.031, "band_gap_with_spin_orbit_eV": 0.0, "states_at_fermi_level_with_spin_orbit_per_eV_per_atom": 0.27, "dimensions_of_bonding": 3, "is_polar": false, "nearest_neighbours_Å": {"Ag–Ag": 2.85, "Ag–Sb": 2.97}, "neighbours": {"Ag1": "10 Ag at 2.89 to 3.00 Å and 2 Sb at 2.99 Å [cuboctahedron]", "Ag2": "11 Ag at 2.85 to 2.98 Å and 1 Sb at 2.97 Å [cuboctahedron]", "Sb": "12 Ag (4 at 2.97 and 8 at 2.99 Å) [cuboctahedron]"}, "lowest_mixture_of_other_formulas": [{"formula": "Ag", "share_of_atoms": 0.889}, {"formula": "Sb", "share_of_atoms": 0.111}], "energy_above_that_mixture_meV_per_atom": 30}, "notes_on_the_results": {"notes": ["The relaxed crystal is itself among the listed phases, one from Alexandria.", "No lower state came from starting with parallel or opposed spins."]}, "run_times": {"relaxation_and_ground_state": ["The learned potential PET-MAD, first guess at the structure, which DFT may not use (9 atoms): 14 s on 4 vCPUs (AMD EPYC).", "r²SCAN single point, 7 runs: from 10 s (9 atoms, 192 k-points, light settings) to 42 s (18 atoms, 96 k-points, spin-polarised, light settings) on 4 vCPUs (Intel Xeon), summing to 2.2 min.", "r²SCAN single point, 2 runs (18 atoms, 96 k-points, spin-polarised, light settings): 9 to 13 s each on 16 vCPUs (AMD EPYC).", "r²SCAN relaxation, 2 runs (9 atoms, 6 steps): 5 s (320 k-points) and 28 s (648 k-points) on 16 vCPUs.", "r²SCAN single point with band energies (9 atoms, 320 k-points, bands at 145 k-points): 17 s on 16 vCPUs (Intel Xeon).", "r²SCAN single point with density of states (9 atoms, 192 k-points, 1,536-point k-mesh for the density of states): 44 s on 4 vCPUs (Intel Xeon).", "r²SCAN+SOC single point with density of states (9 atoms, 192 k-points, 1,536-point k-mesh for the density of states): 43 s on 16 vCPUs (Intel Xeon).", "Together these used 44 vCPU-minutes."]}}